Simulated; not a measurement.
{"formula": "Pt(NH3)4Cl2·4NH3", "space_group": "P2_1/c", "property": "electric field gradients and quadrupole couplings", "method": {"name": "r²SCAN+rVV10", "program": "dft", "known_error": "In our tests on 74 crystals, 83 quadrupole couplings of various elements lay typically 10% from the measured ones, and within 25% four times in five, though small ones can be far off."}, "notes": ["The gradients are for atoms at rest. Vzz is the tensor's principal value of largest size. A coupling is the size of eQVzz/h, for the isotope's tabulated quadrupole moment Q (Stone, IAEA, INDC(NDS)-0833, 2021). A site's number counts its element's sites in the structure's order.", "Spin–orbit coupling is left out, which can move the gradients at and beside Pt. In our tests it moved some heavy elements' by next to nothing, and Bi's in Bi₂Se₃ by over half.", "Our tests had no ²H, and no ¹⁴N in a molecule. Where water or a CH₃, NH₃ or NH₄ group turns, a measured coupling is an average, and can be far smaller.", "The remaining notes are on the crystal's structure and ground state.", "In a crystal of molecules, the gap in r²SCAN+rVV10 was typically 35 to 45% narrower than by G₀W₀ in our tests.", "With spin–orbit coupling a gap in r²SCAN+rVV10 is usually too narrow, so it needn't be nearer the real one than the gap without."], "values": {"sites": {"Pt": {"Vzz_1e21_V_per_m2": null}, "N1": {"Vzz_1e21_V_per_m2": -2.16, "asymmetry": 0.7, "isotope": "14N", "quadrupole_coupling_size_MHz": 1.07, "highest_NQR_line_MHz": 0.988}, "N2": {"Vzz_1e21_V_per_m2": -7.53, "asymmetry": 0.05, "isotope": "14N", "quadrupole_coupling_size_MHz": 3.72, "highest_NQR_line_MHz": 2.84}, "N3": {"Vzz_1e21_V_per_m2": -2.04, "asymmetry": 0.68, "isotope": "14N", "quadrupole_coupling_size_MHz": 1.01, "highest_NQR_line_MHz": 0.929}, "N4": {"Vzz_1e21_V_per_m2": -7.21, "asymmetry": 0.05, "isotope": "14N", "quadrupole_coupling_size_MHz": 3.56, "highest_NQR_line_MHz": 2.72}, "H1": {"Vzz_1e21_V_per_m2": 2.43, "asymmetry": 0.05, "isotope": "2H", "quadrupole_coupling_size_MHz": 0.168, "highest_NQR_line_MHz": 0.128}, "H2": {"Vzz_1e21_V_per_m2": 3.49, "asymmetry": 0.11, "isotope": "2H", "quadrupole_coupling_size_MHz": 0.242, "highest_NQR_line_MHz": 0.188}, "H3": {"Vzz_1e21_V_per_m2": 3.19, "asymmetry": 0.04, "isotope": "2H", "quadrupole_coupling_size_MHz": 0.221, "highest_NQR_line_MHz": 0.168}, "H4": {"Vzz_1e21_V_per_m2": 3.28, "asymmetry": 0.05, "isotope": "2H", "quadrupole_coupling_size_MHz": 0.227, "highest_NQR_line_MHz": 0.173}, "H5": {"Vzz_1e21_V_per_m2": 3.57, "asymmetry": 0.12, "isotope": "2H", "quadrupole_coupling_size_MHz": 0.246, "highest_NQR_line_MHz": 0.192}, "H6": {"Vzz_1e21_V_per_m2": 2.46, "asymmetry": 0.05, "isotope": "2H", "quadrupole_coupling_size_MHz": 0.17, "highest_NQR_line_MHz": 0.13}, "H7": {"Vzz_1e21_V_per_m2": 3.65, "asymmetry": 0.12, "isotope": "2H", "quadrupole_coupling_size_MHz": 0.252, "highest_NQR_line_MHz": 0.196}, "H8": {"Vzz_1e21_V_per_m2": 3.54, "asymmetry": 0.12, "isotope": "2H", "quadrupole_coupling_size_MHz": 0.244, "highest_NQR_line_MHz": 0.19}, "H9": {"Vzz_1e21_V_per_m2": 3.18, "asymmetry": 0.04, "isotope": "2H", "quadrupole_coupling_size_MHz": 0.22, "highest_NQR_line_MHz": 0.167}, "H10": {"Vzz_1e21_V_per_m2": 3.56, "asymmetry": 0.11, "isotope": "2H", "quadrupole_coupling_size_MHz": 0.246, "highest_NQR_line_MHz": 0.191}, "H11": {"Vzz_1e21_V_per_m2": 3.19, "asymmetry": 0.06, "isotope": "2H", "quadrupole_coupling_size_MHz": 0.22, "highest_NQR_line_MHz": 0.168}, "H12": {"Vzz_1e21_V_per_m2": 3.53, "asymmetry": 0.11, "isotope": "2H", "quadrupole_coupling_size_MHz": 0.244, "highest_NQR_line_MHz": 0.19}, "Cl": {"Vzz_1e21_V_per_m2": -0.91, "asymmetry": 0.53, "Vzz_axis": "at 49° to the line to its nearest atom, an H", "isotope": "35Cl", "quadrupole_coupling_size_MHz": 1.8, "highest_NQR_line_MHz": 0.942}}}, "structure": {"cell": {"a": 7.603, "b": 10.029, "c": 10.464, "beta": 126.28}, "sites": [["Pt", "2a", 0, 0, 0], ["N", "4e", 0.0952, 0.1642, 0.9378], ["N", "4e", 0.1845, 0.5768, 0.9597], ["N", "4e", 0.2639, 0.0189, 0.2321], ["N", "4e", 0.2889, 0.678, 0.3072], ["H", "4e", 0.0365, 0.7192, 0.6534], ["H", "4e", 0.027, 0.6085, 0.8987], ["H", "4e", 0.1856, 0.2275, 0.0323], ["H", "4e", 0.1898, 0.1395, 0.9016], ["H", "4e", 0.205, 0.5035, 0.0347], ["H", "4e", 0.2372, 0.5185, 0.812], ["H", "4e", 0.2791, 0.6546, 0.0287], ["H", "4e", 0.2885, 0.5804, 0.2805], ["H", "4e", 0.3087, 0.1167, 0.2612], ["H", "4e", 0.3483, 0.678, 0.4236], ["H", "4e", 0.3922, 0.5316, 0.7474], ["H", "4e", 0.4044, 0.7232, 0.3018], ["Cl", "4e", 0.3733, 0.1588, 0.7733]], "relaxed_in": "r²SCAN+rVV10", "starting_structure": "a measured one from the Crystallography Open Database"}, "ground_state": {"method": "r²SCAN+rVV10", "program": "dft", "energy_above_hull_meV_per_atom": 0, "magnetic_order": "none"}, "notes_on_the_results": {"notes": ["In 10²¹ V/m², Vzz comes out as +24.7 (asymmetry 0.16) at Pt. That isn't given as a value, since it's what is left of large parts that cancel, on which our codes have disagreed.", "By Löwdin's projections, Cl's p orbital along the axis of Vzz holds 1.89 electrons, and the two across it 1.89 each on average. These counts move charge from anions to cations, so they compare only between sites with like neighbours, and to about 0.03 electron. In our tests an imbalance of under 0.2 electron followed the gradient poorly."]}, "run_times": {"this_property": ["r²SCAN+rVV10 single point with electric field gradients (70 atoms, 60 k-points): 16 s on 16 vCPUs (AMD EPYC).", "r²SCAN+rVV10 single point (70 atoms, 60 k-points): 23 s on 16 vCPUs (AMD EPYC).", "Together these used 10 vCPU-minutes."]}}